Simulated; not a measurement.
{"formula": "Sr6NiAg", "space_group": "P-31c", "property": "plasma frequency and Fermi velocity", "method": {"name": "r²SCAN", "program": "The DFT code and BoltzTraP2 26.3.1", "known_error": "In our tests on 28 metals, its plasma frequencies missed the measured ones by 13% in the median and were mostly too high, most of all in the magnets Fe and FeSn, at 1.7 and 2.6 times the measured."}, "notes": ["BoltzTraP2 interpolated the bands from 715 irreducible k-points. The sums over the Fermi surface are at 300 K, without spin–orbit coupling. The plasma frequency is Drude's, unscreened. All electrons are taken to have one mean free path λ, which isn't calculated. Correlations that make electrons heavier are left out.", "These are the figures of the magnetic order that is given, and can change much with that order.", "The remaining notes are on the crystal's structure and ground state.", "r²SCAN can give a metal moments that are too large, or that the real one lacks, and can choose the wrong order."], "caution": "The crystal's structure or ground state is in some doubt; see the notes after the results.", "structure": {"cell": {"a": 7.52, "c": 14.511}, "sites": [["Sr", "12i", 0.0018, 0.3217, 0.6196], ["Ni", "2b", 0, 0, 0], ["Ag", "2c", "1/3", "2/3", 0.25]], "relaxed_in": "r²SCAN", "starting_structure": "a calculated one from the Alexandria database"}, "values": {"plasma_frequency_eV": 1.78, "rms_fermi_velocity_1e5_m_per_s": 2.97, "resistivity_times_mean_free_path_1e-16_ohm_m2": 51.7, "lowest_plasma_frequency_eV": 1.7, "highest_plasma_frequency_eV": 1.93, "resistivity_times_mean_free_path_along_best_axis_1e-16_ohm_m2": 43.9, "resistivity_times_mean_free_path_along_worst_axis_1e-16_ohm_m2": 56.7, "spin_polarisation_of_current_percent": -26}, "ground_state": {"method": "r²SCAN", "program": "dft", "energy_above_hull_meV_per_atom": 46, "magnetic_order": "ferrimagnetic", "kind_of_order_is_decided_in_this_method": false}, "notes_on_the_results": {"notes": ["The plasma frequency is 1.70 eV in the ab plane and 1.93 along c, with a root mean square of 1.78.", "The resistivity times λ is 56.7 × 10⁻¹⁶ Ω m² in the ab plane and 43.9 along c, with a harmonic mean of 51.7.", "The mean plasma frequency is 1.08 eV for the majority spin and 1.41 eV for the minority spin, which add in squares. In these sums the two spins have 0.30 and 0.32 states per eV and atom, with root-mean-square velocities of 2.59 and 3.28 × 10⁵ m/s. With one relaxation time, the current's spin polarisation is 26%, in favour of the minority spin.", "The remaining notes are on the crystal's structure and ground state.", "The magnetic order is undecided, since a rougher run with opposed spins, which are slight within the atomic spheres, ended near or below parallel spins and wasn't followed up."]}, "run_times": {"this_property": ["r²SCAN single point with band energies, 10 runs (16 atoms, 196 k-points, spin-polarised): from 72 s (bands at 24 k-points) to 7.8 min (bands at 320 k-points) on 16 vCPUs, summing to 44 min.", "BoltzTraP2, band interpolation and Boltzmann transport, 5 runs (16 atoms): from 4 s (21 bands, 24 irreducible k-points) to 12 s (22 bands, 715 irreducible k-points) on 4 vCPUs (AMD EPYC), summing to 30 s.", "Together these used 12 vCPU-hours."]}}